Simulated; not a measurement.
{"formula": "BaP3", "space_group": "C2/m", "property": "point defect", "of": {"defect": "O on P's site", "site": ["P", "8j", 0.0839, 0.2669, 0.7095]}, "method": {"name": "DD-RSH-CAM supercell at one k-point, with the atoms held where r²SCAN+rVV10 left them after a search in PBEsol, and corrected for its size", "program": "VASP 6.6.1, with our DFT code for the band gap and the permittivities, and pydefect 0.10.1 for the correction", "known_error": "Seventeen donors' levels were 0.19 eV from measured ones on average, but the six deeper than 0.1 eV were 0.4 off and the worst 1.7."}, "notes": ["Only the nearest neighbours are listed, so longer bonds may be left out."], "caution": "Some of these results are doubtful; see the notes after them.", "values": {"host_band_gap_eV": 1.19, "stable_charges": null, "transition_levels": [{"charges": "+1/-1", "above_valence_band_eV": null, "below_conduction_band_eV": null}]}, "structure": {"cell": {"a": 11.673, "b": 7.664, "c": 4.764, "beta": 112.63}, "sites": [["Ba", "4i", 0.1729, 0, 0.3139], ["P", "4i", 0.4079, 0, 0.0194], ["P", "8j", 0.0839, 0.2669, 0.7095]], "relaxed_in": "r²SCAN+rVV10", "starting_structure": "a calculated one from the Materials Project"}, "ground_state": {"method": "r²SCAN+rVV10", "program": "our DFT code", "energy_above_hull_meV_per_atom": 0, "magnetic_order": "none"}, "notes_on_the_results": {"notes": ["Charges from +1 to −1 were calculated, in a supercell of 48 atoms whose images lie 9.5 Å apart. There, at one mean-value k-point, away from Γ, VASP relaxed ten defect structures with PBEsol, and then, with r²SCAN+rVV10, the best at each charge that the defect held. A relaxation stops, often at its first step in the second functional, once it is predicted to gain under 4 meV more in the first or 8 meV in the second, and that gain is counted. One that runs out of steps may have up to 50 meV left. The size correction (after Kumagai and Oba) uses a static permittivity of 12.2 to 15.1 by axis. Of two sites it is on the one that is lowest at a charge of +1, by 1.11 eV in PBEsol. Its other charges were started only there, and on another site its levels may differ.", "VASP then ran DD-RSH-CAM on two of the defect's structures and on the perfect cell, with the atoms held. Those are the states that were stable in r²SCAN or might become so, and the hybrid hasn't tested any other charge. The valence-band top is the perfect cell's highest level, moved by r²SCAN's step from its k-point to the true top, and the gap of 1.2 eV is DD-RSH-CAM's by our DFT code. DD-RSH-CAM's share of exact exchange falls from 100% at short range to 11% at long range, which is the inverse of the crystal's electronic permittivity, and is half way between at 0.4 Å.", "As the Fermi level rises through the gap, the defect's charge seems to go from +1 to −1. (+1/−1) isn't settled: at a charge of 0, not every starting structure settled in the search for a distortion that traps its electron. Whatever that state's energy, the charges +1 and −1 cross 0.85 eV above the valence-band top and 0.35 eV below the conduction-band bottom, so the donor level is at least that deep. The charge of −1 may not be stable at all, since the state at a charge of 0 may lie lower.", "Counting from the valence-band top, the study from r²SCAN+rVV10's energies, in HSE06's gap of 1.2 eV, has (+1/−1) unsettled at 0.74 eV.", "At a charge of +1, it has 2 P at 1.70 to 1.75 Å, where P had 2 P at 2.19 Å, and lies 0.4 Å off the site. At a charge of −1, it has 1 P at 1.63 Å, where P had 2 P at 2.19 Å, and lies 0.9 Å off the site.", "At a charge of −1, DD-RSH-CAM leaves a force of 0.8 eV/Å, net of any in the perfect cell, on an atom, so that state might gain up to some tenths of an eV by relaxing.", "Not every starting structure settled in the search for a distortion that traps an electron at a charge of +1, so a lower state at a charge of 0 may have been missed.", "The remaining notes are on the crystal's structure and ground state.", "At its size, the gap in r²SCAN+rVV10 is typically 20 to 40% too narrow, by our tests, and can be under half the real one."]}, "run_times": {"this_property": ["Our DFT code, r²SCAN DFPT permittivity and Born charges with their ground state (8 atoms, 120 k-points, further k-points of its own for the field's response): 22 s on 16 vCPUs (AMD EPYC).", "Our DFT code, RPA@r²SCAN dielectric matrix at one q-point with its ground state (8 atoms, 3 k-points, 821 empty bands, 150 eV screening cutoff): 11 s on 16 vCPUs (AMD EPYC).", "Our DFT code, DD-RSH-CAM single point (8 atoms, 90 k-points): 61 s on 16 vCPUs (AMD EPYC).", "Our DFT code, DD-RSH-CAM's screened stand-in single point with band energies (8 atoms, 90 k-points, bands at 4 k-points): 1.7 min on 16 vCPUs (AMD EPYC).", "Our DFT code, r²SCAN single point, 2 runs (8 atoms): 3 s (45 k-points) and 5 s (192 k-points) on 4 vCPUs (AMD EPYC).", "Our DFT code, r²SCAN single point with band energies (8 atoms, 120 k-points, bands at 188 k-points): 5 s on 16 vCPUs (AMD EPYC).", "Our DFT code, r²SCAN single point with band energies, 4 runs (8 atoms): from 4 s (120 k-points, bands at 17 k-points) to 5 s (96 k-points, bands at 4 k-points) on 4 vCPUs (AMD EPYC), summing to 19 s.", "Our DFT code, HSE06 single point with band energies (8 atoms, 90 k-points, bands at 4 k-points): 1.9 min on 16 vCPUs (Intel Xeon).", "Our DFT code, r²SCAN DFPT Γ-point phonons, permittivity and Born charges with their ground state (8 atoms, 120 k-points, further k-points of its own for the field's response): 40 s on 16 vCPUs (Intel Xeon).", "pydefect, finite-size charge corrections, 11 runs: 2 to 3 s each on 4 vCPUs, summing to 23 s.", "Its runs, timed or not, include those on the perfect crystal, and the semilocal search for the defect's structures."]}}